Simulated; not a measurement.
{"formula": "SnS2", "space_group": "P-3m1", "property": "point defect", "of": {"defect": "Ga on Sn's site"}, "method": {"name": "r²SCAN+rVV10 supercell at one k-point, searched from several starting structures in PBEsol, corrected for its size, and set against HSE06's band edges, with the energies of the states that are stable or nearly so from a larger supercell of 108 atoms", "program": "VASP 6.6.1, with our DFT code for the band edges and the permittivity, and pydefect 0.10.1 for the correction", "known_error": "Twenty-four acceptors' levels were 0.26 eV from measured ones on average, and mostly too deep; formation energies were 0.5 eV off for Schottky and Frenkel pairs, nearly all in halides, and a like calculation of neutral oxygen vacancies was 0.8 eV off; those tests had no larger supercell, with which 21 acceptors' error fell from 0.22 to 0.16 eV."}, "notes": ["Charges from +3 to −1 were calculated, in a supercell of 54 atoms whose images lie 11.0 Å apart. There, at one mean-value k-point, away from Γ, VASP relaxed 21 defect structures with PBEsol, and then, with r²SCAN+rVV10, the best at each charge that the defect held. A relaxation stops, often at its first step in the second functional, once it is predicted to gain under 4 meV more in the first or 8 meV in the second, and that gain is counted. One that runs out of steps may have up to 50 meV left. The size correction (after Kumagai and Oba) uses a static permittivity of 5.6 to 17.0 by axis.", "The remaining notes are on the crystal's structure and ground state.", "The gap in r²SCAN+rVV10 is typically 20 to 30% too narrow, by our tests."], "caution": "Some of these results are doubtful; see the notes after them.", "structure": {"cell": {"a": 3.661, "c": 5.965}, "sites": [["Sn", "1a", 0, 0, 0], ["S", "2d", "1/3", "2/3", 0.2455]], "relaxed_in": "r²SCAN+rVV10", "starting_structure": "a calculated one from the Materials Project"}, "values": {"host_band_gap_eV": 2.32, "stable_charges": null, "transition_levels": [{"charges": "+3/+2", "above_valence_band_eV": 0.61, "below_conduction_band_eV": 1.71}, {"charges": "+2/+1", "above_valence_band_eV": null, "below_conduction_band_eV": null}, {"charges": "+1/-1", "above_valence_band_eV": null, "below_conduction_band_eV": null}], "formation_energy_with_fermi_level_at_valence_band_top_eV": {"+3": -1.12, "+2": -0.51, "+1": null, "-1": 2.14}, "formation_energy_with_fermi_level_in_mid_gap_eV": null, "growth_for_these_energies": {"favours_the_defect": "most", "chemical_potentials_from_elements_at_0_K_eV": {"Ga": -2.04, "Sn": -1.56}, "in_equilibrium_with": ["elemental S", "solid Ga₂S₃ from the Materials Project"]}, "unpaired_electrons": {"+3": 0, "+2": 1, "+1": 0, "-1": 0}}, "ground_state": {"method": "r²SCAN+rVV10", "program": "our DFT code", "energy_above_hull_meV_per_atom": 0, "magnetic_order": "none"}, "notes_on_the_results": {"notes": ["Aligned by the mean electrostatic potential, HSE06's valence-band top lies 0.39 eV below r²SCAN+rVV10's, and its conduction-band bottom 0.19 eV above r²SCAN+rVV10's, whose gap is 1.74 eV with the supercell's settings. These values leave out spin–orbit coupling, which hardly changes the ground state's gap. Unless it is said below, a deep level stays put while those edges move, so its depth changes by that edge's shift.", "With r²SCAN+rVV10, VASP also relaxed the states that are stable or nearly so in a larger supercell, of 108 atoms whose images lie 14.0 Å apart, and corrected them likewise. That changed their energies by +0.36 eV at +3, −0.67 eV at +2, −0.09 eV at +1, +0.01 eV at 0, +0.17 eV at 0 with the hole trapped, +0.05 eV at 0 with the hole trapped in another way and −0.07 eV at −1. The results include those changes, while the structures, the relaxation that follows a capture and any other state's energy are the first cell's. Counting from the valence-band top, the first cell alone gave (+3/−1) at 0.92 eV. Not all of that is settled.", "At a charge of −1, it has 6 S at 2.49 to 2.52 Å, where Sn had 6 S at 2.57 Å. At a charge of +2, with one unpaired electron and 59% of the atoms' spin on two S, it has 4 S at 2.28 to 2.37 Å, where Sn had 6 S at 2.57 Å, and lies 0.8 Å off the site, and one S atom has moved 2.1 Å off its site. At a charge of +3, it has 4 S at 2.28 to 2.35 Å, where Sn had 6 S at 2.57 Å, and lies 0.8 Å off the site, and one S atom has moved 2.2 Å off its site.", "At a charge of +1 it or the atoms near it can rearrange, but the best such structure that was found misses being stable by 0.24 eV where it comes nearest: it has 6 S at 2.37 to 2.59 Å, where Sn had 6 S at 2.57 Å, and lies 0.3 Å off the site, and 2 S atoms have moved 0.8 to 0.9 Å off their sites.", "The following capture's numbers are only for information, and aren't settled, since one of its two states is never stable. At a charge of 0 the defect can capture an electron from the conduction-band bottom, which frees 1.73 eV. The atoms then move, by 3.4 amu^½ Å in mass-weighted distance, and give 0.59 eV to phonons, so the emission peaks at 1.14 eV. Of that relaxation, 0.14 eV is the correction for the cell's size, mostly for the ions' polarisation beyond it. The motion and its forces are only those within the cell. By the forces that set off that motion, the phonons' mean energy is 27 meV, and so the Huang–Rhys factor is 22. That makes the band 0.30 eV wide at half its height in the cold, and 0.43 eV at 300 K. The two states' parabolas cross 0.55 eV up, which is the classical barrier to capture without light. Any error in HSE06's gap passes into these energies. This capture is at the level (0/−1), 0.59 eV above the valence-band top and 1.73 eV below the conduction-band bottom. That isn't among the levels above, since the state at a charge of 0 misses being stable by 0.29 eV where it comes nearest. In that state the hole traps itself. It is shared by two S, which close from 3.50 to 3.18 Å and hold 40% of its orbital each.", "The closed shell at a charge of +1 came out unstable beside a stable open one, from whose structure it wasn't started. So a lower form or spin of it may have been missed, and its energy and levels aren't settled. That charge may be the lowest in mid-gap, so the energy there isn't settled.", "These numbers aren't settled, and are only for information. The charges that came out stable are +3, +2 and −1. With the Fermi level at the valence-band top, the formation energy came out at 0.61 eV at a charge of +1. Counted from the valence-band top, the runs put the level (+2/−1) at 0.89 eV. In mid-gap the formation energy came out at 0.98 eV.", "With the Fermi level at the valence-band top, the formation energy is 1.55 eV at a charge of 0. By these runs that charge is never stable.", "With the Fermi level less than 0.37 eV above the valence-band top, or less than 0.18 eV below the conduction-band bottom, its energy is below zero, so it would form until it had pushed the Fermi level back.", "This Ga has no valence electron left to give once the defect's charge is −1, so at +3 the further holes are on the host's atoms, some of which may have formed a new bond. At a charge of +2 the larger supercell changed the energy by far more than is usual, so the two cells may have relaxed to different structures, and the energies and levels there are less sure. Only the nearest neighbours are listed, so longer bonds may be left out."]}, "run_times": {"this_property": ["Our DFT code, r²SCAN single point, 2 runs (3 atoms): 4 s (196 k-points) and 5 s (700 k-points) on 4 vCPUs (AMD EPYC).", "Our DFT code, r²SCAN single point with band energies, 4 runs (3 atoms): from 3 s (196 k-points, bands at 32 k-points) to 4 s (288 k-points, bands at 4 k-points) on 4 vCPUs (AMD EPYC), summing to 15 s.", "Our DFT code, HSE06 single point with band energies (3 atoms, 196 k-points, bands at 6 k-points): 25 s on 16 vCPUs (AMD EPYC).", "Our DFT code, r²SCAN DFPT Γ-point phonons, permittivity and Born charges with their ground state (3 atoms, 243 k-points, 243-point k-mesh for the density and further k-points of its own for the field's response): 14 s on 4 vCPUs (AMD EPYC).", "pydefect, finite-size charge corrections, 34 runs: 2 to 5 s each on 4 vCPUs, summing to 87 s.", "Its runs, timed or not, include those on the perfect crystal, and any on an element, but not those behind its hull of competing phases."]}}